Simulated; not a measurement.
{"formula": "W", "space_group": "Im-3m", "property": "the elastic constants, and the bulk, shear and Young's moduli", "method": {"name": "small strains, starting from the crystal as relaxed in vdW-DF3-opt2", "program": "VASP 6.6.1", "run_in": "vdW-DF3-opt2", "as_run": ["VASP strained the relaxed crystal, in vdW-DF3-opt2."], "in_general": "The cell is strained slightly along each independent direction, its atoms are relaxed, and the elastic constants are read from the stresses, in the ground state's own method and magnetic order. The moduli are Hill's means for a dense polycrystal at 0 K. They say how a perfect crystal gives at first, and nothing of when it yields or breaks. Our DFT code, VASP or ABINIT gives the forces and stresses, and our own scripts fit the constants to them. Outside our DFT code they also relax the atoms, and they correct VASP's stress for its cutoff."}, "notes": ["VASP strained the relaxed crystal, in vdW-DF3-opt2."], "structure": {"cell": {"a": 3.166}, "sites": [["W", "2a", 0, 0, 0]], "relaxed_in": "vdW-DF3-opt2", "starting_structure": "a measured one from the Crystallography Open Database"}, "values": {"bulk_modulus_in_GPa": 318, "shear_modulus_in_GPa": 154, "Young's_modulus_in_GPa": 398}, "notes_on_the_results": {"notes": ["Elastic constants in GPa (atoms relaxed under strains of about 2%): C₁₁ = 538, C₁₂ = 208, C₄₄ = 147.", "A polycrystal, by Hill's mean: bulk modulus 318 GPa, shear modulus 154 GPa, Young's modulus 398 GPa, Poisson's ratio 0.29."]}, "run_times": {"this_calculation": ["The learned potential PET-OMat, finite-difference Hessian to precondition DFT's relaxation, 2 runs (1 atom): 1 s each on 4 vCPUs (AMD EPYC).", "VASP, vdW-DF3-opt2 relaxation in a fixed cell for the elastic constants, 2 runs (1 atom, 30×30×30 k-mesh, 1 step): 70 to 72 s each on 16 vCPUs.", "Together these used 38 vCPU-minutes."]}}